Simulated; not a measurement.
{"formula": "BaAgAs", "space_group": "P6_3/mmc", "property": "point defect", "of": {"defect": "Ni on Ag's site"}, "method": {"name": "DD-RSH-CAM supercell at one k-point, with the atoms held where r²SCAN+rVV10 left them after a search in PBEsol, and corrected for its size", "program": "VASP 6.6.1, with our DFT code for the band gap and the permittivities, and pydefect 0.10.1 for the correction", "known_error": "Only four levels of V to Ni in semiconductors were checked, which were 0.5 eV from measured ones on average and up to 1.2."}, "notes": ["Those differ slightly, which adds to the error of any difference between the runs, and can by itself fail a check.", "VASP then ran DD-RSH-CAM on three of the defect's structures and on the perfect cell, with the atoms held. Those are the states that were stable in r²SCAN or might become so, with any other spin that lay lowest in PBEsol but that neither of the two could hold, and the hybrid hasn't tested any other charge. The valence-band top is the perfect cell's highest level, moved by r²SCAN's step from its k-point to the true top, and the gap of 0.7 eV is DD-RSH-CAM's by our DFT code. DD-RSH-CAM's share of exact exchange falls from 100% at short range to 8% at long range, which is the inverse of the crystal's electronic permittivity, and is half way between at 0.4 Å.", "Where Ni has a partly filled d or f shell, its levels are less sure, since its structures and spins come from semilocal functionals, and a hybrid too can misplace such a shell.", "Only the nearest neighbours are listed, so longer bonds may be left out."], "caution": "Some of these results are doubtful; see the notes after them.", "values": {"host_band_gap_eV": 0.7, "stable_charges": [0], "transition_levels": []}, "structure": {"cell": {"a": 4.607, "c": 8.91}, "sites": [["Ba", "2a", 0, 0, 0], ["Ag", "2c", "1/3", "2/3", 0.25], ["As", "2d", "1/3", "2/3", 0.75]], "relaxed_in": "r²SCAN+rVV10", "starting_structure": "a measured one from the Crystallography Open Database"}, "ground_state": {"method": "r²SCAN+rVV10", "program": "our DFT code", "energy_above_hull_meV_per_atom": 0, "magnetic_order": "none"}, "notes_on_the_results": {"notes": ["Charges from +3 to −1 were calculated, in a supercell of 48 atoms whose images lie 12.0 Å apart. There, at one mean-value k-point, away from Γ, VASP relaxed 23 defect structures with PBEsol, and then, with r²SCAN+rVV10, the best at each charge that the defect held. A relaxation stops, often at its first step in the second functional, once it is predicted to gain under 4 meV more in the first or 8 meV in the second, and that gain is counted. One that runs out of steps may have up to 50 meV left. The size correction (after Kumagai and Oba) uses a static permittivity of 20 to 22 by axis, from our DFT code's perturbation theory with r²SCAN. That functional gives this crystal a direct gap of only 0.41 eV, so the permittivity is a rough one, from a coarse k-mesh that avoids the points of high symmetry.", "The defect is neutral at every Fermi level, with no level found in the gap. No positive state was found to be stable in the gap. No negative state was found to be stable in the gap.", "Counting from the valence-band top, the study from r²SCAN+rVV10's energies, in HSE06's gap of 0.7 eV, has (0/−1) at 0.20 eV. That puts (0/−1) 0.49 eV below HSE06's conduction-band bottom.", "At a charge of 0, with one unpaired electron and 96% of the atoms' spin on one Ni, it has 3 As at 2.47 to 2.51 Å, where Ag had 3 As at 2.66 Å.", "The remaining notes are on the crystal's structure and ground state.", "In r²SCAN+rVV10, a gap as narrow as this crystal's is often half the real one, or less."]}, "run_times": {"this_property": ["Our DFT code, r²SCAN DFPT permittivity and Born charges with their ground state (6 atoms, 320 k-points, further k-points of its own for the field's response): 48 s on 16 vCPUs (AMD EPYC).", "Our DFT code, RPA@r²SCAN dielectric matrix at one q-point with its ground state (6 atoms, 4 k-points, 683 empty bands, 150 eV screening cutoff): 11 s on 16 vCPUs (Intel Xeon).", "Our DFT code, DD-RSH-CAM single point (6 atoms, 108 k-points): 50 s on 16 vCPUs (Intel Xeon).", "Our DFT code, r²SCAN single point, 2 runs (6 atoms): 6 s (75 k-points) and 8 s (320 k-points) on 4 vCPUs (AMD EPYC).", "Our DFT code, r²SCAN single point with band energies, 2 runs (6 atoms, 196 k-points): 8 s (bands at 3 k-points) and 19 s (bands at 76 k-points) on 4 vCPUs (AMD EPYC).", "Our DFT code, HSE06 single point (6 atoms, 108 k-points): 23 s on 16 vCPUs (Intel Xeon).", "Our DFT code, r²SCAN single point with band energies (6 atoms, 196 k-points, bands at 4 k-points): 10 s on 4 vCPUs (Intel Xeon).", "Our DFT code, r²SCAN DFPT permittivity and Born charges with their ground state (6 atoms, 75 k-points): 5.0 min on 4 vCPUs (Intel Xeon).", "Our DFT code, r²SCAN DFPT Γ-point phonons with their ground state (6 atoms, 75 k-points): 16 min on 4 vCPUs (Intel Xeon).", "pydefect, finite-size charge corrections, 27 runs: 2 to 3 s each on 4 vCPUs, summing to 58 s.", "Its runs, timed or not, include those on the perfect crystal, and the semilocal search for the defect's structures."]}}